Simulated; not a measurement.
{"formula": "La5AlSi2", "space_group": "I4/mcm", "property": "magnetic moments under pressure", "method": {"name": "r²SCAN, from cells of slightly less and more volume with the shape and atoms relaxed, at 0 K", "program": "dft", "known_error": "In our tests of r²SCAN on three strongly magnetic metals, the net moment's fall with pressure was within 12% of the measured one in two of them, but three times too small in YFe₂, and in 29 crystals whose d ln m/d ln V was 1 or more, another meta-GGA found no magnetic order in half, and typically differed by a factor of two in the rest."}, "caution": "The crystal's structure or ground state is in some doubt; see the notes after the results.", "values": {"log_moment_slope_with_log_volume": 2.06, "hydrostatic_bulk_modulus_GPa": 42.6}, "structure": {"cell": {"a": 8.096, "c": 14.396}, "sites": [["La", "4c", 0, 0, 0], ["La", "16l", 0.1799, 0.6799, 0.1435], ["Al", "4a", 0, 0, 0.25], ["Si", "8h", 0.3893, 0.8893, 0]], "relaxed_in": "r²SCAN", "starting_structure": "a calculated one from the Alexandria database"}, "ground_state": {"method": "r²SCAN", "program": "dft", "energy_above_hull_meV_per_atom": 8, "magnetic_order": "ferromagnetic"}, "notes_on_the_results": {"notes": ["With 2% less and more volume (steps of 0.02 in ln V), and the shape and atoms relaxed, in the same magnetic order, the pressure changes by +0.89 and −0.82 GPa, which is a bulk modulus of 42.6 GPa. Each 1% of volume changes a by 0.19% and c by 0.63%.", "The integral of the spin density's size, which is 0.16 μB per atom, changes by −4.17% when squeezed and by +4.09% when stretched, so d ln m/d ln V is 2.06. The net moment changes by −0.002 and −0.005 μB per formula unit.", "The remaining notes are on the crystal's structure and ground state.", "DFT often gives a metal weak moments that the real one lacks, so this one's may not be real."]}, "run_times": {"this_property": ["r²SCAN relaxation in a fixed cell, 5 runs (16 atoms, 200 k-points, spin-polarised): from 54 s (1 step) to 2.9 min (3 steps) on 16 vCPUs (Intel Xeon), summing to 8.5 min."]}}